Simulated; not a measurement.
{"step": "SiF3N(CH3)2* → N(CH3)2* + SiF3*", "face": "PtSi(011)", "about": "Part of a network of reactions for the thermal atomic layer deposition of PtSi on itself. The slab was cut from the crystal at rev-vdW-DF2's lattice (a = 5.657, b = 3.626, c = 5.967 Å), and is 8.2 Å thick, with its lowest 50% of atoms held and Si outermost. In rev-vdW-DF2 it had the lowest surface energy of 37 endings of 9 low-index faces that aren't polar, each in its smallest cell, at chemical potentials midway between those of the film's equilibria with its two neighbouring solids. In rev-vdW-DF2's tests of this slab with Cl, CO and an adatom, a finer k-mesh than the energies' moved an energy of adsorption by up to 0.02 eV (1.4%), and more held layers by 0.11 eV (9.7%), where the percentages are of those energies' mean size.", "method": "Plane-wave PAW DFT in our DFT code. rev-vdW-DF2 made the structures and vibrations, from starts that learned potentials proposed, and r²SCAN+rVV10, optB88-vdW and RPBE are single points on those structures. optB88-vdW is close kin to rev-vdW-DF2, so their agreement shows little, and RPBE has no dispersion, so it binds large fragments too weakly. A star marks what is adsorbed. Each fragment is alone in its cell on a clean face, where a film that grows is crowded and rough. Energies are electronic, with no zero-point energy unless they say so. The slab is Pt48Si48, with its lowest 48 atoms held, in a cell of 1.58 nm² by 25 Å, with a dipole correction. Its k-mesh is 2×2 shifted for structures and 2×2 shifted for energies, which are extrapolated from a Gaussian smearing of 0.2 eV. Each energy had a search for lower electronic states. rev-vdW-DF2's also tested for a magnet, and the other methods have spin only where it found one. Wavenumbers are with the slab held still, so by the reduced mass the stretch of a bond to one of its atoms is too low, by up to about half where that atom is much the lighter. Reactants and products are each at their lowest found, and apart, from runs that aren't among those timed here. For a metal complex that any cycle doses, a whole silane, H2, O2, O3 and N2O, that is only among the forms in which it lands from the gas. Free molecules and solids were relaxed in rev-vdW-DF2 too, in cells and meshes of their own, and each method has one cutoff for them and the slab. Atoms count as bonded within 1.22 times the sum of their covalent radii plus 0.1 Å, and hollows of different stacking aren't told apart.", "search": "The learned potential PET-MAD began 18 scans and 40 guesses with the bonds half made, and refined the lowest, which it also tried at 24 other places. Another learned potential climbed from 32 copies of the lowest tops. DFT tried 4 of the lowest paths, and a lower one may exist. Moves between sites and conformers are taken to be faster than the step. One calculator jumped between all these structures, which is the likely cause of any warning on its trajectory's energy.", "known_errors": ["Against 15 barriers of small molecules on Ru, Rh, Ir and NiAl, derived from measurements (three are those of functionals that match molecular beams, one of them RPBE), the mean absolute error was 0.41 eV (46% of the mean size) in rev-vdW-DF2, 0.50 (55%) in r²SCAN+rVV10, 0.35 (39%) in optB88-vdW and 0.16 (18%) in RPBE. On average rev-vdW-DF2 put the 7 from the gas 0.56 eV (77%) too low, the 5 splittings on the surface 0.29 eV (31%) too low and the 3 recombinations 0.28 eV (22%) too high. In rev-vdW-DF2, 29 differences between them of over 0.2 eV (0.87 on average) were 58% off, and 86% had the right sign. So rev-vdW-DF2 missed our pass mark (0.2 eV and 25%, with differences under 50% off and 85% right in sign). RPBE met it. Trends between faces are barely tested. No measured case had a halogen, a precursor or a large ligand, or was on Mo or a silicide.", "A random 162 steps were searched again on PET-MAD alone, about three times as hard and from another seed. In rev-vdW-DF2 its top was over 0.1 eV lower (about 14% of a typical barrier) in 24, and that much higher in 11. Only 10 of the lower ones were converged saddles that lead to the products, and those were at most 0.5 eV lower.", "As a test of the program alone, VASP made r²SCAN+rVV10 single points on the same structures for 1099 steps of smaller fragments without spin. Its barriers differed from our DFT code's by a mean 0.004 eV (0.6% of their mean size), and by at most 0.03."], "outcome": "The top is a saddle that was converged on DFT's forces, with a negative curvature along its mode. DFT relaxations from its two sides gave the structures before and after it. Those could stop at 0.05 eV/Å, so either may be a shelf and no true minimum.", "top_above_the_reactants_eV": {"rev-vdW-DF2": 0.3, "r²SCAN+rVV10": 0.33, "optB88-vdW": 0.33, "RPBE": 0.48, "range": "0.18 eV, 50% of their mean size (0.03 eV without RPBE)"}, "top_above_the_free_molecule_eV": {"rev-vdW-DF2": -0.51, "r²SCAN+rVV10": -0.76, "optB88-vdW": -0.56, "RPBE": 0.72, "range": "1.48 eV, 232% of their mean size (0.25 eV without RPBE)", "signs": "differ, but only by RPBE's"}, "reaction_energy_eV": {"rev-vdW-DF2": -0.8, "r²SCAN+rVV10": -0.83, "optB88-vdW": -0.8, "RPBE": -1.14, "range": "0.34 eV, 38% of their mean size (0.03 eV without RPBE)", "signs": "agree"}, "rates": {"about": "By transition-state theory, at kT/h over the highest in free energy of the top and the two sides, with no tunnelling, diffusion or count of equivalent paths. Where two fragments meet, a constant is per site, and is to be multiplied by both coverages. The adsorbate's atoms vibrate harmonically on a rigid slab, with imaginary modes and those under 50 cm⁻¹ raised to that, which understates the entropy of what is loosely bound.", "°C": [200, 300, 400], "forward": {"rev-vdW-DF2_zero_point_change_to_the_top_eV": -0.02, "rev-vdW-DF2_prefactor_over_the_top_at_300_°C_per_s": "1.1e+12", "log10_rate_constant_per_s": {"rev-vdW-DF2": [8.9, 9.5, 9.9], "r²SCAN+rVV10": [8.7, 9.3, 9.7], "optB88-vdW": [8.7, 9.3, 9.7], "RPBE": [7.1, 8.0, 8.6], "range": [1.8, 1.5, 1.3], "range_without_RPBE": [0.2, 0.2, 0.2]}}, "backward": {"rev-vdW-DF2_zero_point_change_to_the_top_eV": 0.05, "rev-vdW-DF2_prefactor_over_the_top_at_300_°C_per_s": "3.7e+10", "log10_rate_constant_per_s": {"rev-vdW-DF2": [-1.7, 0.4, 1.9], "r²SCAN+rVV10": [-2.3, -0.1, 1.4], "optB88-vdW": [-1.9, 0.2, 1.7], "RPBE": [-7.1, -4.1, -2.0], "range": [5.4, 4.5, 3.9], "range_without_RPBE": [0.6, 0.5, 0.5]}}, "from_the_gas": {"about": "Of an ideal gas that is trapped at every collision, and then either leaves or takes this step, on 15 sites a nm².", "collisions_per_site_and_s_at_10_Pa": [7100.0, 6500.0, 6000.0], "log10_chance_per_collision": {"rev-vdW-DF2": [-1.2, -1.9, -2.4], "r²SCAN+rVV10": [0.0, -0.2, -0.7], "optB88-vdW": [-0.8, -1.5, -2.1], "RPBE": [-14.3, -12.8, -11.7], "range": [14.3, 12.6, 11.0], "range_without_RPBE": [1.2, 1.7, 1.7]}}}, "in_rev-vdW-DF2": {"apart": {"SiF3N(CH3)2*": "N to 1 Si", "N(CH3)2*": "N to 1 Si", "SiF3*": "Si to 1 Si"}, "along_the_path": {"before": {"eV_against_the_top_on_the_structures_mesh": -0.27, "parting_N5–Si10_Å": 1.79, "bonded": "N to 1 Si"}, "top": {"eV_against_the_top_on_the_structures_mesh": 0.0, "parting_N5–Si10_Å": 1.91, "bonded": "N to 1 Si; Si to 1 Pt"}, "after": {"eV_against_the_top_on_the_structures_mesh": -0.8, "parting_N5–Si10_Å": 3.24, "bonded": "N to 1 Si; Si to 1 Pt"}}, "at_the_top": {"bonds_to_the_slab_Å": {"N5–Si(s)": [1.92], "Si10–Pt(s)": [3.01]}, "own_bonds_Å": {"C1–N5": 1.5, "N5–C6": 1.5, "N5–Si10": 1.91, "Si10–F11": 1.6, "Si10–F12": 1.59, "Si10–F13": 1.61}, "bader_charge_e": -0.29, "bader_charges_e": {"C1": 0.25, "N5": -1.51, "C6": 0.25, "Si10": 3.02, "F11": -0.87, "F12": -0.86, "F13": -0.84}, "work_function_eV": {"clean": 5.07, "with_it": 4.68}, "d_band_centre_of_the_bonded_atoms_when_clean_eV": -3.52, "largest_move_of_a_slab_atom_Å": 0.12, "wavenumbers_cm-1": "89i 42 58 83 92 142 182 220 253 263 267 283 295 302 355 408 485 591 762 831 843 910 964 1078 1084 1158 1196 1383 1410 1420 1429 1442 1449 2944 2945 3020 3025 3050 3062", "structure_Å": "C1 0.00 0.00 2.39; H2 -0.24 1.04 2.12; H3 0.07 -0.11 3.48; H4 -0.79 -0.65 1.99; N5 1.32 -0.36 1.77; C6 2.39 0.48 2.43; H7 2.12 1.53 2.29; H8 2.42 0.24 3.50; H9 3.36 0.28 1.96; Si10 1.74 -2.21 2.06; F11 1.20 -3.71 1.90; F12 3.32 -2.20 1.91; F13 1.47 -2.08 3.64; Si(s) 1.24 -0.10 -0.12; Pt(s) 1.03 -2.40 -0.87"}}, "notes": ["SiF3N(CH3)2* is taken as it lands from the gas, with no full bond from its Si to the slab. A form with one may be much lower, and may be the one in which it lands on another face.", "In RPBE the reactant lies above the free molecule at this structure, so that method's rates here mean little."], "run_times": ["a search for a fragment's poses with the learned potential PET-MAD (109 atoms): 858 s on 16 vCPUs (AMD EPYC).", "a search for a step's saddles with the learned potential PET-MAD (109 atoms): 1,748 s on 16 vCPUs (Intel Xeon).", "rev-vdW-DF2 search for a saddle and its ends in our DFT code, with the learned potential PET-MAD choosing the steps, 2 runs (109 atoms): 661 to 1,295 s each on 16 vCPUs (AMD EPYC, Intel Xeon).", "rev-vdW-DF2 relaxation of a slab in our DFT code (96 atoms): 43 s on 16 vCPUs (AMD EPYC).", "rev-vdW-DF2 single point on a slab in our DFT code, with a search for lower electronic states, 3 runs (96 to 109 atoms): 25 to 524 s each on 16 vCPUs (AMD EPYC, Intel Xeon).", "r²SCAN+rVV10 single point on a slab in our DFT code, with a search for lower electronic states, 2 runs (96 to 109 atoms): 137 to 175 s each on 16 vCPUs (AMD EPYC).", "optB88-vdW single point on a slab in our DFT code, with a search for lower electronic states, 2 runs (96 to 109 atoms): 42 to 69 s each on 16 vCPUs (AMD EPYC, Intel Xeon).", "RPBE single point on a slab in our DFT code, with a search for lower electronic states, 2 runs (96 to 109 atoms): 25 to 38 s each on 16 vCPUs (AMD EPYC).", "searches for saddles and their ends with a learned potential, and not DFT (109 atoms): 8 s on one shared H100.", "rev-vdW-DF2 force constants of an adsorbate by finite differences in our DFT code, 3 runs (109 atoms): 728 to 1,718 s each on 16 vCPUs (Intel Xeon)."]}